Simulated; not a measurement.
{"material": "Fe(110) on LaScO₃(010) (orthorhombic perovskite structure)", "family": "metal films on oxides and halides", "design": {"metal": "Fe(110)", "substrate": "LaScO3(010)"}, "interface": "Fe(110) on LaScO₃(010) (orthorhombic perovskite structure)", "metal_structure": "bcc", "model": "A clean film on a clean face, at 0 K. It is strained to a common cell with at least six of its atoms to a layer, and never to a smaller one or a multiple of that, even where the two lattices match, so it usually meets the face at many different sites. The work of adhesion is the work to part them, or twice the metal's surface energy if that is less. The contact angle follows from it by the Young–Dupré equation.", "method": "r²SCAN+rVV10 with PAW, in the DFT code. The learned potential PET-MAD searched for the face's reconstruction and the film's placing, and DFT relaxed the lowest that it found, with the ceramic's lower half held and the film's outer layers rigid. There is no dipole correction. The film was laid on two reconstructions. The first is from a search of the face's smallest cell, and the second is the lowest that fits this cell from further searches, of larger cells too. The work is counted from the more stable interface, which is the second, to the lower of the two bare slabs and of the two free films. The structures, the distances and the work before the sides relax are that interface's. The ceramic's surface energy is that of the lowest reconstruction that PET-MAD found in short searches of the face's smallest cell and of larger ones, by r²SCAN+rVV10, with its own PAW datasets and a smooth cutoff centred on 540 eV. It was relaxed on the slab's top, and the underside's share was taken off, so that the value is for a slab with it on both faces. A longer search might lower it. The metal's surface energy is for the film's own strain, by r²SCAN+rVV10, with its own PAW datasets and a smooth cutoff centred on 510 eV. The crystal was strained in the plane as the film is, and its planes' spacing was relaxed. A slab of eight such planes, with one cell in the plane and so no room to reconstruct, was relaxed, and counted from that crystal. With no strain that method gives 2.83 J/m², against 2.84 at 450 eV in the DFT code. Each material's crystal and the ceramic's surface energy were calculated once beforehand, and aren't among this design's timed runs. The crystals are from the DFT code.", "check_against_measurements": {"summary": "The work of adhesion was compared with published wetting, mostly read at second hand (Harding 1970, Ogino 1973, Li 1992, Gladkikh 2015, and others). Nearly all is of liquid drops, whose works were divided by 0.78, the median ratio of the liquids' measured tensions to the calculated surface energies. On 46 pairs, changes were 0.73 J/m² off, against 0.84 for predicting none, but changes of substrate alone were no better than predicting none, and Fe, Co and Ni on silica came out about 1 J/m² too low. So the least change is supported only for a change of metal. A single contact angle, fitted to all pairs, does better, at 0.60. Pairs that reacted in the laboratory were left out, though some are allowed here, such as Ti on MgO. The angle was not scored, and the height and the barrier are unchecked. Three pairs that were found later, on Y₂O₃ and BaTiO₃, were missed by 0.4 to 0.6 J/m², and leave those figures nearly as they are. Only 16 of the listed crystals were compared, so the rest are unchecked, as are films of Sb, Bi and compounds.", "properties": {"work of adhesion": {"bar": "missed, with an error in a change of 0.73 J/m² where at most 0.45 was allowed, and 73% of signs right where 80% were needed", "least_change_taken_as_resolved": "0.8 J/m²"}}, "failed": {"a work of adhesion's change between two substrates": "an error in a change of 0.68 J/m², against a bar of 0.45 and 0.60 for predicting no change"}}, "warnings": ["This face is polar, so half of its outermost plane was moved to the slab's other side. A real one may be compensated otherwise.", "PET-MAD has no spin and distorts iron films, so this placing is little better than random. A defect left in the film can lower the work by about 0.25 J/m².", "The pair was screened for reactions by a potential with no spin, which can miss this metal's."], "caution": "Some of these results are doubtful; see the notes after them.", "work_of_adhesion_J_per_m2": 1.52, "work_to_part_J_per_m2": 1.52, "work_to_part_before_sides_relax_J_per_m2": 2.11, "work_to_part_by_PET_MAD_J_per_m2": 1.49, "given_back_as_sides_relax_J_per_m2": {"film": 0.38, "ceramic": 0.21}, "contact_angle_degrees": 118, "metal_surface_energy_J_per_m2": 2.87, "ceramic_surface_energy_mean_of_both_faces_J_per_m2": 1.75, "first_layer_above_highest_ceramic_atom_angstrom": 1.69, "first_layer_to_nearest_ceramic_atom": {"Fe–Sc": {"least_angstrom": 2.61, "mean_angstrom": 3.49, "film_atoms": 12, "film_atoms_near_the_least": 3, "near_means_within_angstrom": 0.35}, "Fe–O": {"least_angstrom": 1.89, "mean_angstrom": 2.99, "film_atoms": 12, "film_atoms_near_the_least": 4, "near_means_within_angstrom": 0.35}, "Fe–La": {"least_angstrom": 3.6, "mean_angstrom": 4.37, "film_atoms": 12, "film_atoms_near_the_least": 2, "near_means_within_angstrom": 0.35}}, "in_the_top_angstrom_of_a_cell_of_the_bare_face": "4 O and 2 Sc, over the 2 cells that the film spans, for the reconstruction under the film", "area_angstrom2": 65.4, "film_principal_strains": [-0.0078, -0.0462], "angle_as_laid_between_film_shortest_in_plane_bond_and_face_shortest_repeat_degrees": 53.7, "k_mesh": [5, 2, 1], "electron_barrier_with_HSE06_edges_eV": 2.7, "ceramic_HSE06_gap_on_its_mesh_eV": 5.86, "barrier_range_over_the_middle_atoms_eV": 0.37, "barrier_definition": "The bulk's HSE06 conduction edge, lined up on the electrostatic potential at the slab's middle atoms, less the slab's r²SCAN+rVV10 Fermi level. The range is the span of those atoms' line-ups. That span is between single sites of a thin, relaxed slab, and isn't the mean's error. In 173 test designs the innermost atoms alone moved the mean by at most about 0.25 eV.", "crystals": ["LaScO₃ is indexed in Pnma, with a = 5.776 Å, b = 8.071 Å, c = 5.665 Å, as DFT relaxed it. It started from the Crystallography Open Database's entry 1532823, which PET-MAD relaxed first."], "structure_relaxed_by_PET_MAD": {"cell_angstrom": [[5.665, 0.0, 0.0], [0.0, 11.551, 0.0], [0.0, 0.0, 34.534]], "elements": ["Sc", "Sc", "O", "O", "O", "O", "La", "La", "La", "La", "O", "O", "O", "O", "O", "O", "O", "O", "Sc", "Sc", "Sc", "Sc", "O", "O", "O", "O", "La", "La", "La", "La", "O", "O", "O", "O", "O", "O", "O", "O", "Sc", "Sc", "Sc", "Sc", "O", "O", "O", "O", "La", "La", "La", "La", "O", "O", "O", "O", "O", "O", "O", "O", "Sc", "Sc", "Sc", "Sc", "O", "O", "O", "O", "La", "La", "La", "La", "O", "O", "O", "O", "O", "O", "O", "O", "Sc", "Sc", "Fe", "Fe", "Fe", "Fe", "Fe", "Fe", "Fe", "Fe", "Fe", "Fe", "Fe", "Fe", "Fe", "Fe", "Fe", "Fe", "Fe", "Fe", "Fe", "Fe", "Fe", "Fe", "Fe", "Fe", "Fe", "Fe", "Fe", "Fe", "Fe", "Fe", "Fe", "Fe", "Fe", "Fe", "Fe", "Fe", "Fe", "Fe", "Fe", "Fe", "Fe", "Fe", "Fe", "Fe", "Fe", "Fe", "Fe", "Fe"], "positions_angstrom": [[2.74, 2.979, 5.5], [2.74, 8.755, 5.5], [1.393, 1.767, 5.837], [1.393, 7.543, 5.837], [1.782, 4.508, 5.894], [1.782, 10.283, 5.894], [2.696, 0.258, 7.429], [2.696, 6.034, 7.429], [0.179, 3.242, 7.424], [0.179, 9.017, 7.424], [3.546, 2.675, 7.278], [3.546, 8.45, 7.278], [4.959, 5.476, 7.501], [4.959, 11.252, 7.501], [1.659, 4.567, 9.017], [1.659, 10.343, 9.017], [1.191, 1.709, 8.992], [1.191, 7.485, 8.992], [2.867, 2.889, 9.463], [2.867, 8.665, 9.463], [5.61, 0.015, 9.402], [5.61, 5.791, 9.402], [3.99, 1.208, 9.883], [3.99, 6.984, 9.883], [4.49, 4.072, 9.923], [4.49, 9.847, 9.923], [2.88, 5.53, 11.47], [2.88, 11.305, 11.47], [5.61, 2.636, 11.471], [5.61, 8.411, 11.471], [2.289, 3.058, 11.447], [2.289, 8.834, 11.447], [0.55, 0.185, 11.461], [0.55, 5.961, 11.461], [4.507, 4.068, 13.063], [4.507, 9.844, 13.063], [3.99, 1.18, 13.063], [3.99, 6.956, 13.063], [0.0, 0.0, 13.481], [0.0, 5.776, 13.481], [2.832, 2.888, 13.481], [2.832, 8.664, 13.481], [1.167, 1.695, 13.934], [1.172, 7.462, 13.912], [1.664, 4.576, 13.926], [1.668, 10.358, 13.898], [2.755, 0.244, 15.492], [2.763, 6.043, 15.495], [0.063, 3.138, 15.504], [0.08, 8.89, 15.483], [3.392, 2.704, 15.533], [3.412, 8.472, 15.506], [5.118, 5.569, 15.537], [5.076, 11.332, 15.512], [1.73, 4.658, 17.204], [1.639, 10.331, 16.999], [1.131, 1.723, 17.095], [1.221, 7.437, 17.025], [2.836, 2.888, 17.541], [2.819, 8.685, 17.535], [5.662, 11.5, 17.519], [-0.0, 5.82, 17.536], [3.974, 1.164, 18.032], [4.027, 7.023, 17.98], [4.515, 4.09, 18.068], [4.484, 9.863, 18.124], [2.858, 5.651, 19.452], [2.859, 11.198, 19.683], [5.578, 2.376, 19.539], [-0.035, 8.57, 19.764], [4.026, 1.164, 21.101], [2.064, 5.001, 21.611], [4.116, 7.007, 21.506], [4.613, 3.98, 21.286], [0.551, 6.227, 19.573], [0.678, 0.119, 19.46], [2.159, 8.885, 19.495], [2.19, 3.072, 19.538], [0.036, 5.635, 21.455], [2.94, 2.86, 21.367], [6.941, 8.15, 23.253], [8.733, 9.862, 23.422], [7.528, 4.264, 23.324], [8.398, 6.438, 22.844], [10.246, 7.9, 23.205], [5.479, 10.036, 23.193], [7.139, 0.151, 23.47], [8.469, 2.09, 23.669], [10.094, 4.02, 23.402], [5.95, 5.96, 23.802], [10.095, 0.688, 22.933], [6.164, 2.32, 23.294], [5.931, 7.65, 25.228], [7.053, 9.723, 25.042], [6.042, 3.891, 25.098], [7.569, 5.73, 25.18], [8.534, 7.806, 24.962], [10.197, 9.455, 25.145], [5.534, -0.078, 25.058], [7.043, 1.744, 25.255], [8.62, 3.719, 25.237], [9.899, 5.739, 25.118], [8.833, 0.003, 25.047], [10.289, 1.994, 25.063], [7.258, 8.221, 27.016], [8.674, 10.147, 27.016], [7.258, 4.371, 27.016], [8.674, 6.296, 27.016], [10.09, 8.221, 27.016], [5.842, 10.147, 27.016], [7.258, 0.52, 27.016], [8.674, 2.446, 27.016], [10.09, 4.371, 27.016], [5.842, 6.296, 27.016], [10.09, 0.52, 27.016], [5.842, 2.446, 27.016], [5.842, 8.221, 29.034], [7.258, 10.147, 29.034], [5.842, 4.371, 29.034], [7.258, 6.296, 29.034], [8.674, 8.221, 29.034], [10.09, 10.147, 29.034], [5.842, 0.52, 29.034], [7.258, 2.446, 29.034], [8.674, 4.371, 29.034], [10.09, 6.296, 29.034], [8.674, 0.52, 29.034], [10.09, 2.446, 29.034]]}, "structure_relaxed_by_DFT": {"cell_angstrom": [[5.665, 0.0, 0.0], [0.0, 11.551, 0.0], [0.0, 0.0, 34.534]], "elements": ["Sc", "Sc", "O", "O", "O", "O", "La", "La", "La", "La", "O", "O", "O", "O", "O", "O", "O", "O", "Sc", "Sc", "Sc", "Sc", "O", "O", "O", "O", "La", "La", "La", "La", "O", "O", "O", "O", "O", "O", "O", "O", "Sc", "Sc", "Sc", "Sc", "O", "O", "O", "O", "La", "La", "La", "La", "O", "O", "O", "O", "O", "O", "O", "O", "Sc", "Sc", "Sc", "Sc", "O", "O", "O", "O", "La", "La", "La", "La", "O", "O", "O", "O", "O", "O", "O", "O", "Sc", "Sc", "Fe", "Fe", "Fe", "Fe", "Fe", "Fe", "Fe", "Fe", "Fe", "Fe", "Fe", "Fe", "Fe", "Fe", "Fe", "Fe", "Fe", "Fe", "Fe", "Fe", "Fe", "Fe", "Fe", "Fe", "Fe", "Fe", "Fe", "Fe", "Fe", "Fe", "Fe", "Fe", "Fe", "Fe", "Fe", "Fe", "Fe", "Fe", "Fe", "Fe", "Fe", "Fe", "Fe", "Fe", "Fe", "Fe", "Fe", "Fe"], "positions_angstrom": [[2.74, 2.979, 5.5], [2.74, 8.755, 5.5], [1.393, 1.767, 5.837], [1.393, 7.543, 5.837], [1.782, 4.508, 5.894], [1.782, 10.283, 5.894], [2.696, 0.258, 7.429], [2.696, 6.034, 7.429], [0.179, 3.242, 7.424], [0.179, 9.017, 7.424], [3.546, 2.675, 7.278], [3.546, 8.45, 7.278], [4.959, 5.476, 7.501], [4.959, 11.252, 7.501], [1.659, 4.567, 9.017], [1.659, 10.343, 9.017], [1.191, 1.709, 8.992], [1.191, 7.485, 8.992], [2.867, 2.889, 9.463], [2.867, 8.665, 9.463], [5.61, 0.015, 9.402], [5.61, 5.791, 9.402], [3.99, 1.208, 9.883], [3.99, 6.984, 9.883], [4.49, 4.072, 9.923], [4.49, 9.847, 9.923], [2.88, 5.53, 11.47], [2.88, 11.305, 11.47], [5.61, 2.636, 11.471], [5.61, 8.411, 11.471], [2.289, 3.058, 11.447], [2.289, 8.834, 11.447], [0.55, 0.185, 11.461], [0.55, 5.961, 11.461], [4.507, 4.068, 13.063], [4.507, 9.844, 13.063], [3.99, 1.18, 13.063], [3.99, 6.956, 13.063], [0.0, 0.0, 13.481], [0.0, 5.776, 13.481], [2.832, 2.888, 13.481], [2.832, 8.664, 13.481], [1.167, 1.706, 13.927], [1.173, 7.471, 13.908], [1.673, 4.588, 13.906], [1.672, 10.364, 13.905], [2.774, 0.267, 15.488], [2.791, 6.026, 15.477], [0.064, 3.149, 15.503], [0.078, 8.899, 15.478], [3.379, 2.727, 15.531], [3.411, 8.468, 15.49], [5.143, 5.608, 15.527], [5.104, 11.373, 15.496], [1.721, 4.626, 17.122], [1.687, 10.366, 17.05], [1.129, 1.745, 17.145], [1.205, 7.482, 17.096], [2.83, 2.922, 17.55], [2.861, 8.676, 17.507], [5.671, 11.519, 17.495], [0.061, 5.783, 17.534], [3.964, 1.16, 17.969], [4.085, 7.007, 17.959], [4.535, 4.072, 17.974], [4.537, 9.838, 17.93], [3.001, 5.705, 19.551], [2.823, 11.231, 19.57], [5.58, 2.413, 19.475], [0.053, 8.537, 19.528], [3.945, 1.235, 21.07], [2.037, 4.944, 21.888], [4.454, 7.205, 21.16], [4.552, 4.152, 20.899], [0.705, 6.116, 19.564], [0.615, 0.068, 19.474], [2.303, 8.891, 19.489], [2.196, 3.089, 19.607], [0.109, 5.625, 21.451], [2.99, 3.029, 21.452], [7.122, 8.134, 23.63], [8.698, 9.996, 23.662], [7.089, 4.167, 23.676], [8.466, 6.099, 23.504], [9.999, 7.935, 22.914], [5.548, 10.016, 23.665], [7.139, 0.296, 23.608], [8.571, 2.195, 23.955], [10.029, 4.173, 23.832], [5.676, 6.226, 23.99], [9.885, 0.495, 22.789], [5.694, 2.202, 23.766], [5.695, 8.079, 25.692], [7.141, 9.988, 25.688], [5.746, 4.223, 25.799], [7.178, 6.167, 25.779], [8.587, 8.07, 25.623], [9.966, 9.984, 25.764], [5.691, 0.342, 25.653], [7.111, 2.254, 25.806], [8.536, 4.199, 25.766], [9.919, 6.12, 25.788], [8.577, 0.341, 25.68], [9.998, 2.302, 25.831], [7.142, 8.064, 27.81], [8.559, 9.989, 27.81], [7.142, 4.213, 27.81], [8.559, 6.139, 27.81], [9.975, 8.064, 27.81], [5.726, 9.989, 27.81], [7.142, 0.363, 27.81], [8.559, 2.288, 27.81], [9.975, 4.213, 27.81], [5.726, 6.139, 27.81], [9.975, 0.363, 27.81], [5.726, 2.288, 27.81], [5.726, 8.064, 29.828], [7.142, 9.989, 29.828], [5.726, 4.213, 29.828], [7.142, 6.139, 29.828], [8.559, 8.064, 29.828], [9.975, 9.989, 29.828], [5.726, 0.363, 29.828], [7.142, 2.288, 29.828], [8.559, 4.213, 29.828], [9.975, 6.139, 29.828], [8.559, 0.363, 29.828], [9.975, 2.288, 29.828]]}, "notes_on_the_results": {"warnings": ["The lowest reconstruction that was found lies 0.06 J/m² below the bare slab to which the work to part is counted, but doesn't fit this cell. So the work may be up to that much too high. The searches were short, so there may be lower ones.", "To fit the cell, the film's area is reduced by over 5%. The metal's surface energy is that strained film's. The comparison with measurements used unstrained ones, so it doesn't test this one.", "The work to part, the contact angle and any cap on the work of adhesion are the strained film's too. A thick film or a drop would shed the strain, and its values would need a less strained cell."]}, "run_times": ["search of a film's placings with PET-MAD (128 atoms): 195 s on 16 vCPUs (AMD EPYC).", "r²SCAN+rVV10 relaxation of a slab (128 atoms): 1,220 s on 60 vCPUs (AMD EPYC).", "r²SCAN+rVV10 relaxation of a slab, 4 runs (48 to 80 atoms): 120 to 666 s each on 16 vCPUs (AMD EPYC, Intel Xeon).", "r²SCAN+rVV10 single point of a bare slab, 2 runs (80 atoms): 35 to 50 s each on 16 vCPUs (AMD EPYC, Intel Xeon).", "r²SCAN+rVV10 single point of a bare film, with spin, in the DFT code, 2 runs (48 atoms): 92 to 194 s each on 16 vCPUs (AMD EPYC, Intel Xeon).", "r²SCAN+rVV10 single point of a joined cell, with spin, in the DFT code, 2 runs (128 atoms): 314 to 376 s each on 32 vCPUs (Intel Xeon).", "r²SCAN+rVV10 single point of a crystal (20 atoms): 7 s on 16 vCPUs (AMD EPYC).", "HSE06 single point of a crystal (20 atoms): 34 s on 16 vCPUs (Intel Xeon).", "search of a film's placings with PET-MAD (128 atoms): 231 s on 16 vCPUs (AMD EPYC).", "r²SCAN+rVV10 relaxation of a joined cell, with spin, in the DFT code (128 atoms): 4,929 s on 32 vCPUs (Intel Xeon).", "r²SCAN+rVV10 relaxation of a bare slab, 2 runs (80 atoms): 134 to 451 s each on 16 vCPUs (Intel Xeon).", "r²SCAN+rVV10 relaxation of a bare film, with spin, in the DFT code, 2 runs (48 atoms): 1,088 to 1,769 s each on 16 vCPUs (Intel Xeon).", "r²SCAN+rVV10 relaxation of a metal's crystal and slab, 2 runs (8 atoms): 37 to 56 s each on 16 vCPUs (AMD EPYC)."]}